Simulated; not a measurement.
{"title": "HCl replacing OH on (*GeH)(*Si)₂Si(OH), on Si₀.₅Ge₀.₅(100), with OH on each dimer's Si and H on its Ge, on alternate sides of the row, at site 6", "sort": "exchange of an end group", "process": "chemical etching, by neutral molecules or atoms in a vacuum, with no ions, light or solvent", "equation": "(*GeH)(*Si)₂Si(OH) + HCl(g) → (*GeH)(*Si)₂SiCl + H₂O(g)", "notation": "A star marks an atom that is bound to the rest of the solid, a dot a dangling bond, and (g) one molecule or atom in the gas.", "surface": "Si₀.₅Ge₀.₅(100), with OH on each dimer's Si and H on its Ge, on alternate sides of the row.", "molecules": ["HCl, hydrogen chloride"], "series": [{"series": "A molecule breaks one of a surface atom's bonds (the proton's relay: none; the surface: Si₀.₅Ge₀.₅(100), with OH on each dimer's Si and H on its Ge, on alternate sides of the row; the site: 6; the bond: to OH; the atom's end groups: (OH); the atom's bonds to the solid: 3)", "what_changes": "the etchant", "here": "HCl"}, {"series": "A molecule breaks one of a surface atom's bonds (the etchant: HCl; the proton's relay: none; the atom's end groups: (OH); the atom's bonds to the solid: 3; the kind of bond: an end group's)", "what_changes": "the surface and its site", "here": "Si₀.₅Ge₀.₅(100), with OH on each dimer's Si and H on its Ge, on alternate sides of the row; site 6; (*GeH)(*Si)₂Si(OH); bond to OH"}], "method": {"slab": "The slab was cut from the bulk crystal, with 7 atomic layers and an H-capped back. The lowest 2 layers and their H are held. The best arrangements from annealing with the learned potential PET-MAD-S were at most 0.01 eV lower in DFT. For this record DFT relaxed all but the 32 held atoms of the slab's 84 (Ge₂₈Si₂₈H₂₄O₄), in a periodic cell of 11.07 by 11.07 Å at 90° (1.22 nm²) that is 27.5 Å high. The cell's sides and the held atoms' places were set beforehand, with our DFT code, another plane-wave PAW code.", "dft": "Plane-wave PAW DFT in VASP 6.6.1, with a cutoff of 500 eV, a 2×2 mesh of k-points shifted from Γ by 0.5 and 0.5 of a step, Gaussian smearing of 0.01 eV and a dipole correction. Each gas is one molecule in a box, at the same cutoff. The PAW datasets are VASP's Cl_h, Ge_GW, H_GW, O_GW_new and Si, whose projectors are applied in real space on slabs. Structures were converged on r²SCAN+rVV10's own forces, to 0.03 eV/Å unless a doubt says otherwise, by our optimiser, in which a learned potential only chooses the next point. Each energy is then a single point from a fresh start, with its total moment held at a whole number. Where a closed shell on a slab had orbitals that polarise easily, or a narrow gap, a start with opposed moments was tried too, and a triplet if that won, if the gap was narrow or, in r²SCAN+rVV10, if one atom had filled and empty levels close together. A molecule with a small gap was tried at other total moments. Other methods began from r²SCAN+rVV10's moments, and on a slab kept an open shell's total. The lowest state is given, and that search can miss a lower one. The values in HSE06-D3(BJ), rev-vdW-DF2 and RPBE are such single points on r²SCAN+rVV10's structures, and not those methods' own minima or saddles. RPBE has no dispersion term, so can put a state that dispersion binds, as it does a large adsorbed molecule, far too high. Short launches in RPBE start each run, seed its spins, and print the charges of r²SCAN+rVV10's orbitals, which they then hold still. Their energies and forces, of which VASP can warn, aren't used. HSE06's exact exchange is on VASP's coarser grid (PRECFOCK = Fast), which by an estimate puts about 1% of such cases off by 0.02 to 0.05 eV, or over 10% of a small value.", "search": "Paths were searched with the potential PET-MAD (PET-MAD-S 1.6, learned from r²SCAN without spin), with D3(BJ) added. From 1 choice of reacting atoms it relaxed 178 poses with the bonds half made, tried to climb from 26 of them to saddles, and drove the bonds from 16 other starts, and found 28 paths, repeats included. 2 of the lowest paths were then tried in DFT. The record gives one that runs downhill from the gas if there is one, and otherwise the lowest, preferring those without side reactions. Each saddle has a negative curvature in DFT, and was followed down on both sides. A lower path, or another reaction altogether, may exist. Any barrier between the gas and the path's start wasn't searched for in DFT. Beside those counts, a second search from 40 new starts, with another learned potential, offered DFT one further path. The lowest product was also sought by a second search, from new starts.", "clusters": "A value “on a cluster” is the slab's in HSE06-D3(BJ), plus the named method's less HSE06-D3(BJ)'s on H11ClGeOSi3, which is cut from each structure around the reacting atoms, with H on its 8 cut bonds. A gas is its own cluster. Those runs are PySCF's, all-electron and scalar-relativistic (X2C), with density fitting and no counterpoise correction. The functionals are in x2c-TZVPPall with added diffuse functions, and the VV10 and rVV10 terms are evaluated on densities that were converged without them. CCSD(T) is on restricted Hartree–Fock orbitals in x2c-TZVPPall, with a frozen core, and without the empty natural orbitals that MP2 and HSE06 hardly fill. MP2 adds those orbitals and the step to x2c-QZVPPall with diffuse functions, without extrapolating. Whatever the cluster leaves out, such as most of a molecule's binding by dispersion, stays the hybrid's. As a test of the cut, the change from r²SCAN+rVV10 to HSE06-D3(BJ) in the barrier differs by 0.01 eV between cluster and slab, or 1% of that value. In six steps of deposition, ωB97M-V's values on a cluster lay a mean 0.07 eV (6%) from its values on the whole slab in our DFT code, mostly binding more, and 0.19 eV (25%) for one adsorption.", "zero_point_terms": "They are harmonic, from the vibrations of 9 atoms at and around the reacting bonds, with all the others held. DFT's are from central differences of 0.03 Å, which soften the turning of an X–H, so that a free H₂'s or HF's reads up to about 200i cm⁻¹. "}, "known_errors": ["Where 17 saddles from the same search were set against experiments, mostly for small molecules on silicon and metals, r²SCAN+rVV10's energy from the gas was off by 0.38 eV on average (70% of their mean size), and too low in 16. Against seven measured activation energies of eliminations from silanes, halodisilanes and germanes in the gas, r²SCAN+rVV10 with zero-point terms was off by 0.18 eV on average (8%), and missed our mark on the changes between like reactions (0.28 eV off, or about 100% of their mean size). On those molecules ωB97M-V (7%) and CCSD(T) (5%) met our marks. The highest step of one atom's removal didn't predict the measured activation energies of eight whole etches of Si and SiO₂, and missed our mark. Three of those, all by halogens or their atoms, had a stage for which no path to a stable product was found, and the other five were off by 0.8 eV on average (about 80%). These checks, and any counts of repeated searches, are from calculations in our DFT code, another code. The quickest 26 of 28 steps that were searched afresh in both codes had the same sort of outcome, though in one a search found only a part of the path. Their r²SCAN+rVV10 barriers and other energies differed by a mean 0.018 eV (under 2%), and by at most 0.05 eV but for two reaction energies (0.13 and 0.28 eV), whose searches probably found different products. The other 2 weren't compared.", "In a random 44 steps with a whole barrier, a harder search from another seed moved that by a mean 0.04 eV (3%), and lowered no highest saddle by over 0.05 eV, but in two it found only a barrier 0.3 or 0.5 eV (5 or 48%) higher. Of eight with a partial or stray path, it lowered one by 1.05 eV (75% of those barriers' mean). Of 11 with no barrier, it gave a saddle in one. ", "Energies are electronic ones, extrapolated to no smearing, with no zero-point, thermal or entropy terms and no spin–orbit coupling. They hold for this slab and coverage, and the slab's size wasn't varied for this case."], "doubts": ["The alloy is one random arrangement, with each layer half Ge and every dimer Si–Ge, whereas Ge gathers at a real face."], "reacting_bonds": {"mechanism_searched": "The reacting Si atom gains Cl, and the O atom from which it parts gains H.", "site_and_mechanism": "directly", "bonds_to_form": ["Si55–Cl85", "O82–H86"], "bonds_to_break": ["Cl85–H86", "Si55–O82"]}, "outcome": "One saddle was found on the path.", "values": [{"quantity": "barrier", "definition": "The energy of the saddle less that of the path's start.", "eV": {"r²SCAN+rVV10": 0.79, "CCSD(T) on a cluster": 0.91, "HSE06-D3(BJ)": 0.79, "rev-vdW-DF2": 0.69, "RPBE": 0.9, "ωB97M-V on a cluster": 0.79}, "agreement": "The slab's 3 methods with dispersion span 0.10 eV, or 13% of r²SCAN+rVV10's value.", "zero_point_term_to_add_eV": {"r²SCAN+rVV10": 0.08}}, {"quantity": "saddle's energy from the gas", "definition": "The energy of the saddle less that of the reactants apart. It's negative where the saddle lies below the gas's level.", "eV": {"r²SCAN+rVV10": 0.32, "CCSD(T) on a cluster": 0.51, "HSE06-D3(BJ)": 0.32, "rev-vdW-DF2": 0.24, "RPBE": 0.77, "ωB97M-V on a cluster": 0.38}, "agreement": "The slab's 3 methods with dispersion agree on the sign, and span 0.08 eV, or 25% of r²SCAN+rVV10's value. RPBE, without dispersion, has the same sign as r²SCAN+rVV10.", "zero_point_term_to_add_eV": {"r²SCAN+rVV10": 0.14}}, {"quantity": "reverse barrier", "definition": "The energy of the saddle less that of the path's end.", "eV": {"r²SCAN+rVV10": 0.97, "CCSD(T) on a cluster": 1.12, "HSE06-D3(BJ)": 1.02, "rev-vdW-DF2": 0.88, "RPBE": 0.9, "ωB97M-V on a cluster": 1.02}, "agreement": "The slab's 3 methods with dispersion span 0.14 eV, or 14% of r²SCAN+rVV10's value.", "zero_point_term_to_add_eV": {"r²SCAN+rVV10": 0.0}}, {"quantity": "adsorption energy", "definition": "The energy of the path's start less that of the reactants apart. It's negative where the gas binds, before it reacts. Only places near the reacting sites were searched.", "eV": {"r²SCAN+rVV10": -0.47, "CCSD(T) on a cluster": -0.4, "HSE06-D3(BJ)": -0.47, "rev-vdW-DF2": -0.45, "RPBE": -0.13, "ωB97M-V on a cluster": -0.41}, "agreement": "The slab's 3 methods with dispersion agree on the sign, and span 0.02 eV, or 4% of r²SCAN+rVV10's value. RPBE, without dispersion, has the same sign as r²SCAN+rVV10.", "zero_point_term_to_add_eV": {"r²SCAN+rVV10": 0.06}}, {"quantity": "reaction energy", "definition": "The energy of the products apart less that of the reactants apart. It's negative where the step releases energy. The surface after was relaxed from this path's end, and may not be in its lowest form.", "eV": {"r²SCAN+rVV10": -0.23, "CCSD(T) on a cluster": -0.25, "HSE06-D3(BJ)": -0.33, "rev-vdW-DF2": -0.26, "RPBE": -0.23, "ωB97M-V on a cluster": -0.26}, "agreement": "The slab's 3 methods with dispersion agree on the sign, and span 0.10 eV, or 43% of r²SCAN+rVV10's value. RPBE, without dispersion, has the same sign as r²SCAN+rVV10.", "zero_point_term_to_add_eV": {"r²SCAN+rVV10": 0.06}}, {"quantity": "reaction energy before anything leaves", "definition": "The energy of the path's end less that of the reactants apart.", "eV": {"r²SCAN+rVV10": -0.65, "CCSD(T) on a cluster": -0.6, "HSE06-D3(BJ)": -0.7, "rev-vdW-DF2": -0.64, "RPBE": -0.12, "ωB97M-V on a cluster": -0.64}, "agreement": "The slab's 3 methods with dispersion agree on the sign, and span 0.06 eV, or 9% of r²SCAN+rVV10's value. RPBE, without dispersion, has the same sign as r²SCAN+rVV10.", "zero_point_term_to_add_eV": {"r²SCAN+rVV10": 0.14}}, {"quantity": "desorption energy of what leaves", "definition": "The energy of the products apart less that of the path's end. It includes the surface's relaxation afterwards, and no barrier to it was searched for.", "eV": {"r²SCAN+rVV10": 0.42, "CCSD(T) on a cluster": 0.36, "HSE06-D3(BJ)": 0.37, "rev-vdW-DF2": 0.38, "RPBE": -0.1, "ωB97M-V on a cluster": 0.38}, "agreement": "The slab's 3 methods with dispersion agree on the sign, and span 0.05 eV, or 12% of r²SCAN+rVV10's value. RPBE, without dispersion, has the opposite sign to r²SCAN+rVV10.", "zero_point_term_to_add_eV": {"r²SCAN+rVV10": -0.08}}], "rate_constants": {"about": "log₁₀ of rates in s⁻¹ over one saddle at one site, by harmonic transition-state theory. Each takes its method's energies, and r²SCAN+rVV10's quantum vibrations of the atoms that the zero-point terms cover, with those under 50 cm⁻¹ raised to that. The spread is that of the methods with dispersion. It isn't the whole error, since tunnelling, other paths, anharmonic motion and the other atoms' entropy are left out. None is given where a barrier is too low for the theory, or from a molecule that the method binds by under 3kT. They haven't been checked against measurements, and aren't rates of growth or etching.", "tables": [{"of": "From the gas over the saddle. It's for a free site and an ideal gas at 1 Torr, and holds while adsorbed molecules mostly desorb again. None is given where they would mostly fill the site.", "rates": [{"celsius": 25, "log10_per_second": {"r²SCAN+rVV10": -5.2, "CCSD(T) on a cluster": -8.6, "HSE06-D3(BJ)": -5.3, "rev-vdW-DF2": -3.9, "RPBE": -12.9, "ωB97M-V on a cluster": -6.2}, "spread_in_decades": 4.7}, {"celsius": 250, "log10_per_second": {"r²SCAN+rVV10": -2.0, "CCSD(T) on a cluster": -3.9, "HSE06-D3(BJ)": -2.0, "rev-vdW-DF2": -1.2, "RPBE": -6.4, "ωB97M-V on a cluster": -2.6}, "spread_in_decades": 2.7}, {"celsius": 600, "log10_per_second": {"r²SCAN+rVV10": -0.2, "CCSD(T) on a cluster": -1.3, "HSE06-D3(BJ)": -0.2, "rev-vdW-DF2": 0.3, "RPBE": -2.8, "ωB97M-V on a cluster": -0.5}, "spread_in_decades": 1.6}]}, {"of": "From the path's start over the saddle. The molecule can desorb instead, so this doesn't rank gases by how readily they react.", "rates": [{"celsius": 25, "log10_per_second": {"r²SCAN+rVV10": -2.7, "CCSD(T) on a cluster": -4.8, "HSE06-D3(BJ)": -2.7, "rev-vdW-DF2": -1.0, "RPBE": null, "ωB97M-V on a cluster": -2.7}, "spread_in_decades": 3.8}, {"celsius": 250, "log10_per_second": {"r²SCAN+rVV10": 3.7, "CCSD(T) on a cluster": 2.5, "HSE06-D3(BJ)": 3.7, "rev-vdW-DF2": 4.6, "RPBE": null, "ωB97M-V on a cluster": 3.6}, "spread_in_decades": 2.1}, {"celsius": 600, "log10_per_second": {"r²SCAN+rVV10": 7.0, "CCSD(T) on a cluster": 6.3, "HSE06-D3(BJ)": 7.0, "rev-vdW-DF2": 7.6, "RPBE": null, "ωB97M-V on a cluster": 7.0}, "spread_in_decades": 1.3}]}, {"of": "Backwards from the path's end over the saddle. The molecule can desorb instead, so this doesn't rank gases by how readily they react.", "rates": [{"celsius": 25, "log10_per_second": {"r²SCAN+rVV10": -4.1, "CCSD(T) on a cluster": -6.7, "HSE06-D3(BJ)": -5.0, "rev-vdW-DF2": -2.7, "RPBE": null, "ωB97M-V on a cluster": -5.1}, "spread_in_decades": 4.0}, {"celsius": 250, "log10_per_second": {"r²SCAN+rVV10": 2.9, "CCSD(T) on a cluster": 1.4, "HSE06-D3(BJ)": 2.4, "rev-vdW-DF2": 3.7, "RPBE": null, "ωB97M-V on a cluster": 2.3}, "spread_in_decades": 2.3}, {"celsius": 600, "log10_per_second": {"r²SCAN+rVV10": 6.5, "CCSD(T) on a cluster": 5.7, "HSE06-D3(BJ)": 6.3, "rev-vdW-DF2": 7.0, "RPBE": null, "ωB97M-V on a cluster": 6.2}, "spread_in_decades": 1.3}]}]}, "notes": ["A separate search over sites and conformers found no product of this equation alone that lies more than 0.05 eV below this path's."], "states": {"about": "All of these are r²SCAN+rVV10's, unless a key names another method. An atom's number is its place in the cell, and a bonded neighbour is any atom within about 1.3 times the sum of the covalent radii, which at a saddle can be a mere contact. Energies count from the surface before the step, with any arriving gas far away. An imaginary wavenumber is from DFT's curvature along a direction that the optimiser's model gave, so its size is roughly a lower limit. Stiff vibrations are the harmonic ones above 1300 cm⁻¹, of the atoms around the reacting bonds alone. A slab's gap and edges are those of the whole thin slab at its k-points, surface states and underside included, so they aren't the material's own. Those points omit Γ, so they can overstate even the slab's gap, and serve only to compare states. Where a molecule has no bound empty level, its LUMO is a state of its box. The dipole is the whole cell's, and is positive where its positive end is on top. Bader's charges are left out where their basins were doubtful, and on a slab with covalent bonds between like atoms, where their signs can mislead. Hirshfeld's are on another scale, and are usually several times smaller. ", "in_order": [{"state": "the surface before the step", "is": "a minimum", "lengths_Å": {"Si55–O82": 1.66}, "stiff_vibrations_per_cm": [2068, 3799], "bonded_neighbours_Å": {"Si55": "O82 1.66, Si47 2.35, Si48 2.36, Ge54 2.47", "O82": "H83 0.96, Si55 1.66"}, "hirshfeld_charges_e": {"Si55": 0.17, "O82": -0.3}, "gap_eV": {"r²SCAN+rVV10": 1.49, "HSE06-D3(BJ)": 1.89}, "band_edges_from_the_vacuum_eV": {"r²SCAN+rVV10": {"highest_filled": -4.73, "lowest_empty": -3.24}, "HSE06-D3(BJ)": {"highest_filled": -4.99, "lowest_empty": -3.1}}, "dipole_e_Å": 0.22}, {"state": "the arriving gas", "is": "a molecule of HCl", "lengths_Å": {"Cl85–H86": 1.28}, "stiff_vibrations_per_cm": [2979], "bonded_neighbours_Å": {"Cl85": "H86 1.28", "H86": "Cl85 1.28"}, "hirshfeld_charges_e": {"Cl85": -0.11, "H86": 0.11}, "homo_lumo_gap_eV": {"r²SCAN+rVV10": 7.79, "HSE06-D3(BJ)": 8.3}}, {"state": "the path's start", "is": "a minimum", "energy_eV": -0.47, "lengths_Å": {"Si55–Cl85": 4.0, "O82–H86": 1.7, "Cl85–H86": 1.32, "Si55–O82": 1.69}, "stiff_vibrations_per_cm": [2093, 2322, 3768], "bonded_neighbours_Å": {"Si55": "O82 1.69, Si47 2.35, Si48 2.36, Ge54 2.46", "O82": "H83 0.96, Si55 1.69", "Cl85": "H86 1.32", "H86": "Cl85 1.32"}, "hirshfeld_charges_e": {"Si55": 0.16, "O82": -0.25, "Cl85": -0.11, "H86": 0.07}, "gap_eV": {"r²SCAN+rVV10": 1.48, "HSE06-D3(BJ)": 1.88}, "dipole_e_Å": 0.02}, {"state": "the saddle", "is": "a saddle", "energy_eV": 0.32, "lengths_Å": {"Si55–Cl85": 2.39, "O82–H86": 0.98, "Cl85–H86": 2.17, "Si55–O82": 2.01}, "angles_deg": {"H86–Cl85–Si55": 65, "O82–Si55–Cl85": 76, "Cl85–H86–O82": 113, "Si55–O82–H86": 105}, "stiff_vibrations_per_cm": [1532, 2103, 3475, 3633], "bonded_neighbours_Å": {"Si55": "O82 2.01, Si47 2.36, Si48 2.44, Cl85 2.39, Ge54 2.49", "O82": "H83 0.97, H86 0.98, Si55 2.01", "Cl85": "Si55 2.39", "H86": "O82 0.98"}, "hirshfeld_charges_e": {"Si55": 0.15, "O82": -0.15, "Cl85": -0.21, "H86": 0.16}, "gap_eV": {"r²SCAN+rVV10": 1.48, "HSE06-D3(BJ)": 1.88}, "dipole_e_Å": 0.21}, {"state": "the path's end", "is": "a minimum", "energy_eV": -0.65, "lengths_Å": {"Si55–Cl85": 2.11, "O82–H86": 0.96, "Cl85–H86": 2.35, "Si55–O82": 3.63}, "stiff_vibrations_per_cm": [1598, 2077, 3628, 3763], "bonded_neighbours_Å": {"Si55": "Cl85 2.11, Si47 2.35, Si48 2.36, Ge54 2.45", "O82": "H86 0.96, H83 0.97", "Cl85": "Si55 2.11", "H86": "O82 0.96"}, "hirshfeld_charges_e": {"Si55": 0.1, "O82": -0.28, "Cl85": -0.1, "H86": 0.11}, "gap_eV": {"r²SCAN+rVV10": 1.49, "HSE06-D3(BJ)": 1.9}, "dipole_e_Å": 0.23}, {"state": "the surface after the step", "is": "a minimum", "lengths_Å": {"Si55–Cl85": 2.09}, "stiff_vibrations_per_cm": [2083], "bonded_neighbours_Å": {"Si55": "Cl85 2.09, Si47 2.35, Si48 2.36, Ge54 2.46", "Cl85": "Si55 2.09"}, "hirshfeld_charges_e": {"Si55": 0.1, "Cl85": -0.12}, "gap_eV": {"r²SCAN+rVV10": 1.51, "HSE06-D3(BJ)": 1.91}, "band_edges_from_the_vacuum_eV": {"r²SCAN+rVV10": {"highest_filled": -4.92, "lowest_empty": -3.42}, "HSE06-D3(BJ)": {"highest_filled": -5.19, "lowest_empty": -3.28}}, "dipole_e_Å": 0.09}, {"state": "the leaving gas", "is": "a molecule of H₂O", "lengths_Å": {"O82–H86": 0.96}, "stiff_vibrations_per_cm": [1635, 3785, 3888], "bonded_neighbours_Å": {"O82": "H83 0.96, H86 0.96", "H86": "O82 0.96"}, "hirshfeld_charges_e": {"O82": -0.31, "H86": 0.15}, "homo_lumo_gap_eV": {"r²SCAN+rVV10": 7.19, "HSE06-D3(BJ)": 7.96}}]}, "structures": {"about": "Positions in Å of the reacting groups and the atoms that hold them, with the vacuum along +z. The minima and saddles are r²SCAN+rVV10's. The slab is periodic in its plane, so two bonded atoms may be printed a cell apart.", "the path's start": "Si47 -1.31 9.61 13.92; Si48 1.45 12.36 13.83; Ge54 2.29 8.86 15.12; Si55 0.52 10.57 15.05; O82 0.07 10.97 16.64; H83 0.60 11.66 17.06; Cl85 -0.11 8.55 18.44; H86 -0.06 9.62 17.66", "the saddle": "Si47 -1.32 9.62 13.96; Si48 1.43 12.28 13.82; Ge54 2.34 8.88 15.14; Si55 0.47 10.52 15.20; O82 -0.11 12.02 16.40; H83 0.51 12.76 16.42; Cl85 -0.09 9.45 17.27; H86 -0.21 11.62 17.29", "the path's end": "Si47 -1.30 9.61 13.90; Si48 1.46 12.38 13.89; Ge54 2.29 8.84 15.11; Si55 0.52 10.54 15.05; O82 0.11 13.96 16.20; H83 0.06 14.79 16.69; Cl85 0.01 10.90 17.06; H86 0.01 13.24 16.83"}, "run_times": ["search for the step's paths with the learned potential PET-MAD and D3(BJ) (86 atoms): 1,894 s on 16 vCPUs (AMD EPYC).", "starts for a second search with the learned potential PET-MAD and D3(BJ) (86 atoms): 302 s on 8 vCPUs (AMD EPYC).", "searches for saddles and their ends with a learned potential, and not DFT (86 atoms): 37 s on one shared H100.", "single points on a second search's paths with the learned potential PET-MAD and D3(BJ) (86 atoms): 27 s on 4 vCPUs (Intel Xeon).", "search for the lowest product with the learned potential PET-MAD and D3(BJ) (86 atoms): 163 s on 16 vCPUs (AMD EPYC).", "first guesses at the step's saddles with the learned potential PET-MAD and D3(BJ) (86 atoms): 400 s on 16 vCPUs (AMD EPYC).", "relaxations with a learned potential, and not DFT (83 atoms): 13 s on one shared H100.", "checks of the proposed structures with the learned potential PET-MAD and D3(BJ) (86 atoms): 19 s on 8 vCPUs (AMD EPYC).", "single points of a molecule or a capped cluster in HSE06-D3(BJ), ωB97M-V, r²SCAN+rVV10, in a triple-zeta basis, in PySCF, 7 runs (2 to 17 atoms): 6 to 127 s each on 8 vCPUs (AMD EPYC, Intel Xeon).", "CCSD(T) of a molecule or a capped cluster in a triple-zeta basis, with MP2 in a quadruple-zeta one, in PySCF, 4 runs (2 to 15 atoms): 7 to 196 s each on 8 vCPUs (AMD EPYC, Intel Xeon).", "CCSD(T) of a molecule or a capped cluster in a triple-zeta basis, with MP2 in a quadruple-zeta one, in PySCF, 3 runs (17 atoms): 300 to 358 s each on 16 vCPUs (AMD EPYC)."]}